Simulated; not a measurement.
{"material": "MgS₀.₈₇₅Te₀.₁₂₅/InP on InP(110)", "family": "junctions between semiconductors of different families", "design": {"substrate": "InP", "face": "110", "first": "MgS0.875Te0.125", "second": "InP"}, "junction": "MgS₀.₈₇₅Te₀.₁₂₅/InP on InP(110)", "substrate": "InP", "face": "110", "method": "VASP. Each layer is strained to the substrate's lattice and relaxed in r²SCAN+rVV10. Its band edges are HSE06's, plus the shift that spin–orbit coupling gives the valence edge in r²SCAN. A superlattice of the two, relaxed in r²SCAN, lines them up. An alloy's conduction edge is the centre of its lowest unfolded valley. Its valence edge comes from the centre of its cell's three top levels, split again by the standard three-band formula, with its parents' calculated splitting under this strain and the cell's own strength of spin–orbit coupling.", "check_against_measurements": {"summary": "Against 14 measured junctions between families, the barrier for holes missed by 0.38 eV on average and by up to 0.75. Ten have germanium or its tin alloy as one side, six of them from one laboratory, and all ten steps came out too large in size. Only two join a III–V to a II–VI, and both came out about 0.2 eV too small. The other two, with silicon and copper chloride, came out 0.6 eV too small, and silicon-rich layers were left out of these rules after that was seen. Ten were measured on (001), where the offset depends on the interface's make-up, and all were calculated on (110). Barriers for electrons missed by 0.34 on average, their changes were no better than predicting none, and the gaps weren't scored.", "properties": {"barrier for holes": {"bar": "missed, with values 0.38 eV off on average against a bar of 0.34, though its error in a change is 0.17 where predicting no change has 0.49", "least_change_taken_as_resolved": "0.65 eV"}}, "failed": {"barrier for electrons": "an error in a change of 0.34 eV, against a bar of 0.17 and 0.33 for predicting no change"}}, "limits": "The atoms are at rest and the interfaces abrupt. Each layer is taken as coherent and uniform, whether or not it could be grown so. This method's gaps are mostly too small, by up to about 0.3 eV in cubic III–V compounds, 0.5 in cubic II–VI ones and 0.9 in ZnO, so it can close a narrow gap that is really open. Real interfaces between families mix and dope each other, which is left out. Against the centre of the top levels in cells of 256 atoms, in r²SCAN without spin–orbit coupling, an alloy's valence edge was mostly within 0.04 eV, but up to 0.12 too low in alloys of very unlike anions, whose highest, partly localised level lay up to 0.18 above it. The small cell also mixes the valleys, so the conduction edge can lie 0.3 eV above the cell's lowest level, and is then uncertain by about 0.1.", "definition": "A barrier is the step in energy that a carrier meets in passing from the first layer into the second, as the mean of the superlattice's two interfaces. For electrons it is the second layer's conduction edge less the first's, and for holes the first layer's valence edge less the second's.", "barriers_eV": {"HSE06": {"electrons": -0.757, "holes": -1.064}, "HSE06 with spin–orbit coupling": {"electrons": -0.757, "holes": -1.0}}, "alignment_as_calculated": "of type I, with both carriers in the second layer", "first_layer": {"material": "MgS0.875Te0.125", "cell": "one special quasirandom structure of 32 atoms", "unstrained_a_by_Vegards_law_A": 5.748, "mean_strain_in_plane_percent": 2.38, "strain_along_growth_axis_percent": -1.92, "mean_tensile_stress_in_plane_GPa": 2.3, "mean_bond_lengths_A": {"Mg–S": 2.487, "Mg–Te": 2.725}, "band_gap_eV": {"HSE06": 3.233, "HSE06 with spin–orbit coupling": 3.142}, "HSE06_valleys_above_conduction_edge_eV": {"Γ": [0.0], "X": [0.55, 0.56, 0.56], "Δ": [0.74, 0.76, 0.73], "L": [1.61, 1.59, 1.78, 1.77]}, "splitting_of_top_two_valence_bands_from_its_parents_under_this_strain_eV": 0.166, "small_cells_own_highest_level_above_the_valence_edge_eV": 0.054, "structure_before_relaxing": {"cell_A": [[8.323, 0.0, 0.0], [0.0, 11.77, 0.0], [0.0, 0.0, 8.015]], "symbols": ["Mg", "S", "Mg", "S", "Mg", "S", "Mg", "S", "Mg", "S", "Mg", "S", "Mg", "S", "Mg", "S", "Mg", "S", "Mg", "S", "Mg", "Te", "Mg", "S", "Mg", "S", "Mg", "S", "Mg", "S", "Mg", "Te"], "positions_A": [[0.0, 0.0, 1.002], [0.0, 1.471, 3.006], [2.081, 2.942, 3.006], [2.081, 4.414, 1.002], [0.0, 0.0, 5.009], [0.0, 1.471, 7.013], [2.081, 2.942, 7.013], [2.081, 4.414, 5.009], [0.0, 5.885, 1.002], [0.0, 7.356, 3.006], [2.081, 8.828, 3.006], [2.081, 10.299, 1.002], [0.0, 5.885, 5.009], [0.0, 7.356, 7.013], [2.081, 8.828, 7.013], [2.081, 10.299, 5.009], [4.161, 0.0, 1.002], [4.161, 1.471, 3.006], [6.242, 2.942, 3.006], [6.242, 4.414, 1.002], [4.161, 0.0, 5.009], [4.161, 1.471, 7.013], [6.242, 2.942, 7.013], [6.242, 4.414, 5.009], [4.161, 5.885, 1.002], [4.161, 7.356, 3.006], [6.242, 8.828, 3.006], [6.242, 10.299, 1.002], [4.161, 5.885, 5.009], [4.161, 7.356, 7.013], [6.242, 8.828, 7.013], [6.242, 10.299, 5.009]]}, "structure_after_relaxing": {"cell_A": [[8.323, 0.0, 0.0], [0.0, 11.77, 0.0], [0.0, 0.0, 7.973]], "symbols": ["Mg", "S", "Mg", "S", "Mg", "S", "Mg", "S", "Mg", "S", "Mg", "S", "Mg", "S", "Mg", "S", "Mg", "S", "Mg", "S", "Mg", "Te", "Mg", "S", "Mg", "S", "Mg", "S", "Mg", "S", "Mg", "Te"], "positions_A": [[0.001, -0.027, 1.025], [0.032, 1.552, 2.962], [2.081, 2.983, 2.964], [2.051, 4.499, 1.03], [0.18, 0.145, 4.985], [0.021, 1.537, 7.025], [1.909, 3.113, 7.001], [2.051, 4.49, 4.952], [0.004, 5.861, 1.022], [0.034, 7.338, 2.962], [2.073, 8.764, 2.962], [2.052, 10.267, 1.007], [0.004, 5.911, 4.957], [0.029, 7.321, 7.0], [2.079, 8.784, 6.977], [2.041, 10.253, 4.95], [4.166, -0.183, 1.151], [4.133, 1.543, 2.943], [6.244, 2.934, 3.016], [6.268, 4.474, 1.043], [3.98, -0.021, 4.813], [4.142, 1.554, 7.012], [6.411, 3.085, 6.978], [6.272, 4.496, 4.956], [4.151, 5.816, 0.991], [4.128, 7.31, 2.961], [6.246, 8.606, 2.845], [6.274, 10.249, 1.018], [4.158, 5.863, 4.984], [4.133, 7.318, 6.998], [6.242, 8.649, 7.118], [6.282, 10.298, 4.96]]}}, "second_layer": {"material": "InP", "cell": "four atoms", "unstrained_a_by_Vegards_law_A": 5.885, "mean_strain_in_plane_percent": 0.0, "strain_along_growth_axis_percent": -0.0, "mean_tensile_stress_in_plane_GPa": -0.0, "mean_bond_lengths_A": {"In–P": 2.548}, "band_gap_eV": {"HSE06": 1.411, "HSE06 with spin–orbit coupling": 1.384}, "HSE06_valleys_above_conduction_edge_eV": {"Γ": [0.0], "L": [0.81, 0.81, 0.81, 0.81], "X": [0.97, 0.97, 0.97], "Δ": [1.04, 1.04, 1.04]}, "r2SCAN_splitting_of_top_two_valence_bands_eV": 0.0, "structure_before_relaxing": {"cell_A": [[4.161, 0.0, 0.0], [0.0, 5.885, 0.0], [0.0, 0.0, 4.161]], "symbols": ["In", "P", "In", "P"], "positions_A": [[0.0, 0.0, 1.04], [0.0, 1.471, 3.121], [2.081, 2.942, 3.121], [2.081, 4.414, 1.04]]}, "structure_after_relaxing": {"cell_A": [[4.161, 0.0, 0.0], [0.0, 5.885, 0.0], [0.0, 0.0, 4.161]], "symbols": ["In", "P", "In", "P"], "positions_A": [[0.0, 0.0, 1.04], [0.0, 1.471, 3.121], [2.081, 2.942, 3.121], [2.081, 4.414, 1.04]]}}, "superlattice_before_relaxing": {"cell_A": [[8.323, 0.0, 0.0], [0.0, 11.77, 0.0], [0.0, 0.0, 32.591]], "symbols": ["Mg", "S", "Mg", "S", "Mg", "S", "Mg", "S", "Mg", "S", "Mg", "S", "Mg", "S", "Mg", "S", "Mg", "S", "Mg", "S", "Mg", "Te", "Mg", "S", "Mg", "S", "Mg", "S", "Mg", "S", "Mg", "Te", "Mg", "S", "Mg", "S", "Mg", "S", "Mg", "S", "Mg", "S", "Mg", "S", "Mg", "S", "Mg", "S", "Mg", "S", "Mg", "S", "Mg", "Te", "Mg", "S", "Mg", "S", "Mg", "S", "Mg", "S", "Mg", "Te", "In", "P", "In", "P", "In", "P", "In", "P", "In", "P", "In", "P", "In", "P", "In", "P", "In", "P", "In", "P", "In", "P", "In", "P", "In", "P", "In", "P", "In", "P", "In", "P", "In", "P", "In", "P", "In", "P", "In", "P", "In", "P", "In", "P", "In", "P", "In", "P", "In", "P", "In", "P", "In", "P", "In", "P", "In", "P", "In", "P", "In", "P", "In", "P"], "positions_A": [[0.001, 11.743, 1.025], [0.032, 1.552, 2.962], [2.081, 2.983, 2.964], [2.051, 4.499, 1.03], [0.18, 0.145, 4.985], [0.021, 1.537, 7.025], [1.909, 3.113, 7.001], [2.051, 4.49, 4.952], [0.004, 5.861, 1.022], [0.034, 7.338, 2.962], [2.073, 8.764, 2.962], [2.052, 10.267, 1.007], [0.004, 5.911, 4.957], [0.029, 7.321, 7.0], [2.079, 8.784, 6.977], [2.041, 10.253, 4.95], [4.166, 11.587, 1.151], [4.133, 1.543, 2.943], [6.244, 2.934, 3.016], [6.268, 4.474, 1.043], [3.98, 11.749, 4.813], [4.142, 1.554, 7.012], [6.411, 3.085, 6.978], [6.272, 4.496, 4.956], [4.151, 5.816, 0.991], [4.128, 7.31, 2.961], [6.246, 8.606, 2.845], [6.274, 10.249, 1.018], [4.158, 5.863, 4.984], [4.133, 7.318, 6.998], [6.242, 8.649, 7.118], [6.282, 10.298, 4.96], [0.001, 11.743, 8.998], [0.032, 1.552, 10.935], [2.081, 2.983, 10.937], [2.051, 4.499, 9.003], [0.18, 0.145, 12.958], [0.021, 1.537, 14.998], [1.909, 3.113, 14.974], [2.051, 4.49, 12.925], [0.004, 5.861, 8.995], [0.034, 7.338, 10.935], [2.073, 8.764, 10.935], [2.052, 10.267, 8.98], [0.004, 5.911, 12.93], [0.029, 7.321, 14.973], [2.079, 8.784, 14.95], [2.041, 10.253, 12.923], [4.166, 11.587, 9.124], [4.133, 1.543, 10.916], [6.244, 2.934, 10.989], [6.268, 4.474, 9.016], [3.98, 11.749, 12.786], [4.142, 1.554, 14.985], [6.411, 3.085, 14.951], [6.272, 4.496, 12.929], [4.151, 5.816, 8.964], [4.128, 7.31, 10.934], [6.246, 8.606, 10.818], [6.274, 10.249, 8.991], [4.158, 5.863, 12.957], [4.133, 7.318, 14.971], [6.242, 8.649, 15.091], [6.282, 10.298, 12.933], [0.0, 0.0, 16.986], [0.0, 1.471, 19.067], [2.081, 2.942, 19.067], [2.081, 4.414, 16.986], [0.0, 0.0, 21.148], [0.0, 1.471, 23.228], [2.081, 2.942, 23.228], [2.081, 4.414, 21.148], [0.0, 0.0, 25.309], [0.0, 1.471, 27.39], [2.081, 2.942, 27.39], [2.081, 4.414, 25.309], [0.0, 0.0, 29.47], [0.0, 1.471, 31.551], [2.081, 2.942, 31.551], [2.081, 4.414, 29.47], [0.0, 5.885, 16.986], [0.0, 7.356, 19.067], [2.081, 8.828, 19.067], [2.081, 10.299, 16.986], [0.0, 5.885, 21.148], [0.0, 7.356, 23.228], [2.081, 8.828, 23.228], [2.081, 10.299, 21.148], [0.0, 5.885, 25.309], [0.0, 7.356, 27.39], [2.081, 8.828, 27.39], [2.081, 10.299, 25.309], [0.0, 5.885, 29.47], [0.0, 7.356, 31.551], [2.081, 8.828, 31.551], [2.081, 10.299, 29.47], [4.161, 0.0, 16.986], [4.161, 1.471, 19.067], [6.242, 2.942, 19.067], [6.242, 4.414, 16.986], [4.161, 0.0, 21.148], [4.161, 1.471, 23.228], [6.242, 2.942, 23.228], [6.242, 4.414, 21.148], [4.161, 0.0, 25.309], [4.161, 1.471, 27.39], [6.242, 2.942, 27.39], [6.242, 4.414, 25.309], [4.161, 0.0, 29.47], [4.161, 1.471, 31.551], [6.242, 2.942, 31.551], [6.242, 4.414, 29.47], [4.161, 5.885, 16.986], [4.161, 7.356, 19.067], [6.242, 8.828, 19.067], [6.242, 10.299, 16.986], [4.161, 5.885, 21.148], [4.161, 7.356, 23.228], [6.242, 8.828, 23.228], [6.242, 10.299, 21.148], [4.161, 5.885, 25.309], [4.161, 7.356, 27.39], [6.242, 8.828, 27.39], [6.242, 10.299, 25.309], [4.161, 5.885, 29.47], [4.161, 7.356, 31.551], [6.242, 8.828, 31.551], [6.242, 10.299, 29.47]]}, "superlattice_after_relaxing": {"cell_A": [[8.323, 0.0, 0.0], [0.0, 11.77, 0.0], [0.0, 0.0, 32.591]], "symbols": ["Mg", "S", "Mg", "S", "Mg", "S", "Mg", "S", "Mg", "S", "Mg", "S", "Mg", "S", "Mg", "S", "Mg", "S", "Mg", "S", "Mg", "Te", "Mg", "S", "Mg", "S", "Mg", "S", "Mg", "S", "Mg", "Te", "Mg", "S", "Mg", "S", "Mg", "S", "Mg", "S", "Mg", "S", "Mg", "S", "Mg", "S", "Mg", "S", "Mg", "S", "Mg", "S", "Mg", "Te", "Mg", "S", "Mg", "S", "Mg", "S", "Mg", "S", "Mg", "Te", "In", "P", "In", "P", "In", "P", "In", "P", "In", "P", "In", "P", "In", "P", "In", "P", "In", "P", "In", "P", "In", "P", "In", "P", "In", "P", "In", "P", "In", "P", "In", "P", "In", "P", "In", "P", "In", "P", "In", "P", "In", "P", "In", "P", "In", "P", "In", "P", "In", "P", "In", "P", "In", "P", "In", "P", "In", "P", "In", "P", "In", "P", "In", "P"], "positions_A": [[0.006, 11.694, 1.09], [0.037, 1.502, 3.017], [2.084, 2.908, 2.98], [2.084, 4.393, 1.015], [0.177, 0.068, 5.005], [0.026, 1.488, 7.014], [1.919, 3.06, 6.959], [2.053, 4.448, 4.931], [0.009, 5.761, 1.007], [0.032, 7.265, 2.941], [2.07, 8.69, 2.971], [2.087, 10.283, 1.072], [0.002, 5.859, 4.947], [0.035, 7.272, 6.98], [2.084, 8.731, 6.961], [2.039, 10.191, 4.944], [4.165, 11.69, 1.009], [4.135, 1.502, 2.91], [6.247, 2.854, 3.023], [6.241, 4.384, 1.061], [3.981, 11.674, 4.755], [4.148, 1.489, 6.956], [6.415, 3.03, 6.951], [6.275, 4.443, 4.939], [4.154, 5.774, 1.027], [4.128, 7.258, 2.988], [6.244, 8.54, 2.751], [6.243, 10.281, 0.988], [4.163, 5.805, 4.987], [4.133, 7.267, 6.988], [6.244, 8.588, 7.079], [6.284, 10.218, 4.896], [0.003, 11.678, 8.958], [0.026, 1.48, 10.896], [2.077, 2.897, 10.887], [2.056, 4.435, 8.968], [0.169, 0.058, 12.905], [0.026, 1.505, 14.907], [1.894, 3.106, 14.901], [2.048, 4.438, 12.843], [0.018, 5.81, 8.963], [0.027, 7.281, 10.907], [2.062, 8.696, 10.896], [2.057, 10.212, 8.953], [-0.002, 5.839, 12.89], [0.031, 7.288, 14.921], [2.077, 8.753, 14.886], [2.035, 10.199, 12.857], [4.172, 11.531, 9.074], [4.136, 1.474, 10.88], [6.247, 2.864, 10.908], [6.27, 4.431, 8.97], [3.975, 11.674, 12.746], [4.139, 1.554, 14.908], [6.43, 3.061, 14.867], [6.269, 4.437, 12.836], [4.145, 5.768, 8.943], [4.127, 7.261, 10.907], [6.246, 8.559, 10.783], [6.276, 10.191, 8.949], [4.156, 5.787, 12.906], [4.122, 7.282, 14.898], [6.235, 8.584, 15.1], [6.27, 10.226, 12.919], [0.001, -0.032, 17.045], [-0.006, 1.537, 19.05], [2.079, 3.011, 19.056], [2.052, 4.475, 16.978], [0.0, 0.081, 21.159], [0.001, 1.545, 23.25], [2.079, 3.019, 23.258], [2.083, 4.466, 21.161], [0.001, 0.072, 25.338], [0.002, 1.539, 27.427], [2.08, 3.018, 27.422], [2.08, 4.487, 25.341], [0.003, 0.09, 29.532], [-0.001, 1.463, 31.673], [2.078, 2.898, 31.494], [2.081, 4.487, 29.511], [0.005, 5.925, 17.137], [-0.006, 7.457, 19.141], [2.074, 8.918, 19.074], [2.062, 10.262, 16.916], [0.0, 5.935, 21.184], [0.001, 7.421, 23.257], [2.08, 8.899, 23.249], [2.084, 10.379, 21.169], [0.001, 5.958, 25.344], [0.002, 7.423, 27.428], [2.081, 8.899, 27.43], [2.08, 10.364, 25.341], [0.004, 5.973, 29.526], [-0.004, 7.365, 31.651], [2.082, 8.8, 31.518], [2.082, 10.373, 29.519], [4.156, -0.113, 17.17], [4.163, 1.533, 19.105], [6.24, 3.027, 19.032], [6.265, 4.48, 16.934], [4.159, 0.092, 21.205], [4.16, 1.552, 23.282], [6.242, 3.019, 23.252], [6.237, 4.468, 21.15], [4.161, 0.067, 25.349], [4.161, 1.544, 27.422], [6.244, 3.017, 27.428], [6.243, 4.486, 25.34], [4.161, 0.088, 29.511], [4.165, 1.474, 31.632], [6.247, 2.91, 31.512], [6.245, 4.489, 29.519], [4.15, 5.871, 17.071], [4.163, 7.444, 19.075], [6.244, 8.93, 19.127], [6.257, 10.261, 16.979], [4.159, 5.953, 21.153], [4.16, 7.421, 23.244], [6.242, 8.893, 23.264], [6.237, 10.388, 21.206], [4.161, 5.957, 25.336], [4.161, 7.42, 27.426], [6.243, 8.894, 27.414], [6.243, 10.368, 25.341], [4.161, 5.972, 29.53], [4.169, 7.366, 31.658], [6.245, 8.809, 31.459], [6.243, 10.383, 29.481]]}, "run_times": ["r²SCAN+rVV10 relaxation of a strained layer in VASP, 2 runs (4 to 32 atoms): 53 to 4,304 s each on 16 vCPUs (AMD EPYC, Intel Xeon).", "r²SCAN and HSE06 levels of a strained layer in VASP, 2 runs (4 to 32 atoms): 90 to 1,630 s each on 16 vCPUs (AMD EPYC, Intel Xeon).", "r²SCAN levels of a strained layer, without and with spin–orbit coupling, in VASP, 2 runs (4 to 32 atoms): 52 to 501 s each on 16 vCPUs (AMD EPYC, Intel Xeon).", "r²SCAN relaxation of the superlattice in VASP (128 atoms): 3,241 s on 60 vCPUs (Intel Xeon)."]}